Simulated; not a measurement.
{"formula": "LaRuSi2", "space_group": "P2_1/m", "property": "electron–phonon coupling and superconductivity", "method": {"name": "Harmonic phonons and their coupling to the electrons by linear response in r²SCAN, without spin–orbit coupling, and then the isotropic Eliashberg equations, with an assumed μ* of 0.13, the conventional value (arXiv:cond-mat/9604124), which we take at the phonons' root mean square energy", "program": "dft", "known_error": "In our tests on 39 superconductors it gave 0.3 to 5.5 times the measured transition temperature, and typically 1.3 times, on 20 its λ was typically 1.5 times the value inferred from experiment, and a few metals that hardly superconduct, or don't, got transitions of up to 12 K."}, "notes": ["The mesh of phonons stands for a supercell 12 Å wide. The electrons' smearing of 0.4 eV, with which the phonons were calculated, can hide a weak charge-density wave. For the sums over the Fermi surface, the phonons and their coupling were interpolated onto a much denser mesh.", "Our own script gets the gap at 0 K, which is Δ and not 2Δ, from the isotropic transition by Mitrović's fit, the coherence length from that gap, and the penetration depth from λ and the plasma energy, as means over directions for a crystal without defects."], "caution": "Some of these results are doubtful; see the notes after them.", "structure": {"cell": {"a": 4.54, "b": 4.121, "c": 8.388, "beta": 102.69}, "sites": [["La", "2e", 0.0927, 0.25, 0.2017], ["Ru", "2e", 0.38, 0.25, 0.6106], ["Si", "2e", 0.4616, 0.25, 0.9077], ["Si", "2e", 0.8293, 0.25, 0.5062]], "relaxed_in": "r²SCAN", "starting_structure": "a calculated one from the Materials Project"}, "values": {"electron_phonon_coupling_lambda": 0.54, "lambda_by_the_element_that_moves": {"La": 0.19, "Ru": 0.15, "Si": 0.21}, "three_lowest_branches_share_of_lambda_percent": 26, "most_strongly_coupled_share_of_the_zone_that_gives_half_of_lambda_percent": 34, "superconducting_temperature_K": 1.9, "superconducting_temperature_at_other_mu_star_K": {"0.10": 3.1, "0.16": 1.1}, "superconducting_temperature_anisotropic_K": 2.5, "superconducting_temperature_by_mcmillans_formula_K": 2.3, "superconducting_temperature_by_allen_and_dynes_formula_K": 2.3, "superconducting_gap_meV": 0.3, "gap_spread_percent": 64, "london_penetration_depth_nm": 71, "coherence_length_nm": 200, "sommerfeld_coefficient_with_phonon_enhancement_mJ_per_K2_per_mol_of_formula_units": 7.1, "states_of_both_spins_at_fermi_level_per_eV_per_atom": 0.48, "plasma_energy_eV": 3.5, "root_mean_square_fermi_speed_1e6_m_per_s": 0.42, "coupling_weighted_logarithmic_mean_phonon_energy_meV": 18, "coupling_weighted_root_mean_square_phonon_energy_meV": 25, "lambda_times_mean_square_phonon_energy_meV2": 330, "phonon_energy_below_which_half_of_lambda_lies_meV": 17, "highest_phonon_energy_meV": 54}, "ground_state": {"method": "r²SCAN", "program": "dft", "energy_above_hull_meV_per_atom": 0, "magnetic_order": "none"}, "notes_on_the_results": {"notes": ["The density of states is averaged over much less than 0.1 eV, and a mean over that range differs from it.", "The anisotropic transition temperature is from equations that let the gap vary over the Fermi surface, and follow the density of states away from the Fermi level. At a quarter of that temperature, the middle 90% of the states at the Fermi level have gaps of 0.21 to 0.44 meV, a spread of 64% of their mean.", "With an eighth of the points on the mesh for the Fermi surface, λ comes out within 1%, and the transition within 0.1 K. The full mesh's density of states is within 3% of the converged one. The phonons' own mesh wasn't refined. At q = (0, 0, 0.5), q = (0, 0.5, 0.5), q = (0.5, 0, 0), q = (0.5, 0, −0.5), q = (0.5, 0.5, 0) and q = (0.5, 0.5, −0.5) in the reciprocal axes of the cell that is given, where a distortion would double the primitive cell, the phonons are merely interpolated, so an instability there could be missed.", "The Fermi level lies on a narrow peak, where the density of states is 25% above its mean over about 0.2 eV either way. The smeared phonons don't feel that peak, and scattering would wash it out, so λ may be too high."]}, "run_times": {"this_property": ["r²SCAN single point (8 atoms, 60 k-points): 7 s on 4 vCPUs (AMD EPYC).", "r²SCAN single point (8 atoms, 594 k-points): 9 s on 16 vCPUs (AMD EPYC).", "r²SCAN relaxation (8 atoms, 240 k-points, 3 steps): 9 s on 16 vCPUs (AMD EPYC).", "r²SCAN DFPT electron–phonon coupling with its ground state, Boltzmann resistivity and Eliashberg equations (8 atoms, 324 k-points, 12-point q-mesh, 6,144-point fine k- and q-mesh): 26 min on 60 vCPUs (Intel Xeon).", "Together these used 27 vCPU-hours."]}}